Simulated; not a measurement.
{"material": "amorphous As₂₂Si₁₆Se₆₂", "family": "selector and phase-change alloys", "design": {"base": "Se", "second": "Si", "second_percent": 16, "third": "As", "third_percent": 22, "fourth": null, "fourth_percent": 0}, "nominal_atomic_percent": {"As": 22.0, "Se": 62.0, "Si": 16.0}, "method": "One cell of this glass, which learned potentials quenched from the melt and DFT then relaxed. One cell's values scatter about the glass's. The melts were cooled under a load, which was chosen to bring six trial glasses near their measured densities. So fast a quench leaves more disorder than a real glass has, and the composition may really crystallise or unmix. VASP then calculated the cells in r²SCAN+rVV10 at one k-point, without spin. A cell counts as relaxed if no force is over 0.15 eV/Å. A learned potential proposes how the ions follow a strain or a field, and directions in which it slides are pinned. That can leave one cell's modulus a fifth too high. The moduli are Voigt's averages, an upper bound. Neighbours are counted within 0.4 Å of the sum of their covalent radii but not across four-membered rings, and their means are over the atoms. The mean bond length averages each kind of bond's median. The formation energy is from the elements' crystals and molecules, whose runs had their own cutoff and k-meshes, with no correction. The electrons' responses are plain r²SCAN's. The spectrum is of independent electrons on a finer mesh, with the empty bands raised by HSE06's shift. Tauc's line is fitted where α is 100,000 to 400,000 per cm. The index is at 1550 nm, from that spectrum alone. The index leaves out the defects' absorption, below the Tauc gap or under 0.25 eV in r²SCAN. A nearly gapless cell's index can be a fifth from the others'.", "check_against_measurements": {"summary": "Against measurements on chalcogenide films and glasses, this method's mean error, and its root-mean-square error in a change, were: density 3% low and 4% (32 cases, and 1 with no value); Young's modulus 14% low and 20% (32 cases); index 7% high and 11% (18 cases); dielectric constant κ 4% high and 24% (8 cases, and 2 with no value); Tauc gap 22% low and 29% (27 cases). Over amorphous materials of all sorts, they were 1% high and 2% for 50 bond lengths, and 1% high and 13% for 53 coordination numbers. Between like materials the Tauc gap did no better than predicting no change. There were too few cases to judge dielectric constant κ. No formation energy or thermal conductivity was compared.", "properties": {"density": {"bar": "met", "least_change_taken_as_resolved": "10%"}, "Young's modulus": {"bar": "missed, with an error in a change of 20%, against a bar of 13% and 44% for predicting no change", "least_change_taken_as_resolved": "22%"}, "refractive index": {"bar": "missed, with an error in a change of 11%, against a bar of 3.5% and 22% for predicting no change", "least_change_taken_as_resolved": "13%"}, "mean bond length": {"bar": "missed, with an error in a change of 2.7% among films, against a bar of 2% and 22% for predicting no change", "least_change_taken_as_resolved": "4%"}, "mean coordination number": {"bar": "missed, with an error in a change of 13% (15% among films), against a bar of 10% and 69% for predicting no change", "least_change_taken_as_resolved": "17%"}}, "failed": {"Tauc gap, between like materials": "an error in a change of 29%, against a bar of 9% and 24% for predicting no change"}}, "atoms_in_the_cell": {"As": 22, "Se": 62, "Si": 16}, "density_g_per_cm3": 3.842, "youngs_modulus_gpa": 11.681, "mean_coordination": 2.54, "mean_bond_length_angstrom": 2.359, "formation_energy_ev_per_atom": -0.229, "static_dielectric_constant": 7.483, "refractive_index": 2.408, "tauc_gap_ev": 1.974, "bulk_modulus_gpa": 11.021, "shear_modulus_gpa": 4.413, "electronic_dielectric_constant": 5.639, "hse06_gap_between_levels_at_gamma_ev": 2.203, "failures": [], "structure_from_the_learned_potential": {"cubic_cell_side_angstrom": 14.362, "positions_angstrom": {"As": [[12.387, 2.911, 3.843], [6.545, 10.246, 12.759], [7.669, 5.413, 1.998], [9.165, 2.171, 4.495], [10.792, 7.175, 5.912], [1.894, 12.389, 2.859], [3.269, 4.253, 5.77], [13.027, 0.459, 11.003], [7.841, 9.863, 2.399], [0.839, 11.817, 10.995], [13.92, 12.755, 2.301], [9.85, 0.557, 8.718], [3.466, 9.843, 8.523], [11.124, 6.029, 1.835], [0.711, 5.301, 0.747], [1.319, 1.821, 14.235], [14.185, 11.838, 5.671], [2.589, 8.546, 0.778], [2.815, 1.004, 9.41], [9.142, 10.558, 5.603], [3.372, 0.402, 0.16], [7.734, 6.886, 4.057]], "Se": [[4.524, 2.046, 8.046], [9.236, 5.421, 5.195], [9.105, 14.124, 4.302], [5.544, 13.659, 5.348], [14.171, 9.159, 9.334], [8.511, 0.034, 14.354], [8.347, 12.046, 7.387], [2.964, 11.061, 11.848], [11.486, 6.083, 7.984], [12.755, 5.292, 3.454], [8.934, 10.677, 12.832], [5.874, 7.021, 10.898], [3.696, 12.245, 8.295], [13.94, 10.732, 12.757], [11.332, 11.086, 9.924], [14.17, 3.15, 7.796], [9.229, 8.644, 7.12], [2.532, 3.907, 14.342], [3.903, 7.334, 13.485], [7.875, 1.29, 7.487], [9.482, 8.344, 3.282], [3.976, 6.503, 5.218], [6.959, 10.507, 4.547], [5.253, 5.132, 1.957], [0.317, 6.553, 6.153], [5.189, 3.042, 4.873], [6.062, 11.837, 0.168], [9.245, 5.704, 10.822], [12.293, 8.119, 1.344], [2.486, 3.078, 10.625], [11.866, 14.039, 12.972], [10.477, 2.472, 2.437], [11.09, 2.621, 5.878], [7.532, 7.09, 0.238], [14.312, 5.795, 10.05], [0.572, 6.876, 13.225], [13.881, 12.842, 7.88], [2.292, 9.544, 6.441], [0.857, 14.121, 11.745], [11.77, 5.103, 14.029], [0.382, 1.467, 2.072], [2.319, 12.593, 0.499], [4.142, 1.209, 2.264], [12.87, 13.367, 4.401], [1.922, 6.758, 2.229], [2.219, 0.644, 5.391], [6.823, 3.172, 10.654], [11.557, 8.015, 11.93], [4.618, 8.885, 2.147], [0.419, 10.485, 2.659], [12.49, 10.158, 6.196], [9.48, 11.574, 1.984], [5.648, 9.139, 7.718], [4.386, 0.178, 11.071], [6.67, 5.571, 7.807], [3.044, 6.624, 8.821], [1.763, 3.952, 3.887], [6.358, 11.442, 10.657], [13.277, 2.777, 11.633], [9.774, 2.777, 12.966], [8.635, 14.214, 10.719], [10.449, 2.82, 9.229]], "Si": [[13.677, 5.423, 7.885], [7.731, 13.852, 6.103], [8.323, 12.129, 0.107], [2.234, 1.801, 3.384], [5.293, 7.137, 8.684], [5.336, 7.132, 0.864], [4.289, 12.346, 10.494], [9.796, 0.535, 12.553], [7.144, 5.343, 10.036], [12.781, 9.723, 11.086], [12.725, 7.136, 13.7], [9.073, 3.442, 10.929], [0.33, 3.534, 10.008], [2.435, 7.268, 6.715], [4.407, 1.174, 5.968], [12.934, 10.818, 8.319]]}}, "structure_relaxed_by_dft": {"cubic_cell_side_angstrom": 14.458, "positions_angstrom": {"As": [[12.594, 2.926, 3.963], [6.365, 10.393, 12.744], [7.747, 5.466, 2.093], [9.306, 2.181, 4.361], [10.851, 7.309, 5.976], [1.819, 12.53, 2.851], [3.326, 4.228, 5.975], [13.084, 0.339, 10.989], [7.932, 9.928, 2.41], [0.855, 11.896, 11.067], [13.924, 12.845, 2.342], [10.055, 0.741, 8.559], [3.412, 10.01, 8.591], [11.233, 5.984, 1.877], [0.711, 5.323, 0.783], [1.316, 1.848, 14.417], [14.315, 11.885, 5.69], [2.598, 8.576, 0.872], [2.704, 1.015, 9.401], [9.265, 10.688, 5.621], [3.4, 0.461, 0.226], [7.822, 6.98, 4.126]], "Se": [[4.764, 1.515, 8.22], [9.327, 5.52, 5.302], [9.233, 14.223, 4.212], [5.664, 13.756, 5.23], [14.356, 9.197, 9.429], [8.405, 14.326, 14.097], [8.5, 12.233, 7.365], [3.02, 11.143, 11.857], [11.552, 6.231, 8.05], [12.921, 5.309, 3.475], [8.788, 10.499, 12.869], [5.826, 6.97, 11.072], [3.751, 12.41, 8.338], [14.08, 10.765, 12.827], [11.487, 11.081, 9.978], [14.113, 3.24, 7.739], [9.312, 8.801, 7.177], [2.552, 3.928, 0.064], [3.939, 7.35, 13.717], [8.036, 1.39, 7.307], [9.592, 8.402, 3.304], [3.983, 6.487, 5.368], [7.086, 10.646, 4.561], [5.339, 5.135, 2.078], [0.322, 6.664, 6.234], [5.205, 3.013, 5.01], [6.095, 11.758, 0.301], [9.226, 5.743, 10.944], [12.352, 8.094, 1.35], [2.455, 3.215, 10.365], [11.89, 14.098, 12.97], [10.82, 2.38, 2.424], [11.111, 2.661, 5.884], [7.547, 7.197, 0.4], [14.31, 5.788, 10.123], [0.581, 6.904, 13.354], [14.08, 12.83, 7.928], [2.432, 9.621, 6.394], [0.794, 14.199, 11.85], [11.861, 5.092, 14.124], [0.388, 1.546, 2.172], [2.418, 12.722, 0.516], [4.138, 1.294, 2.339], [12.95, 13.439, 4.49], [1.932, 6.756, 2.291], [2.273, 0.603, 5.511], [6.851, 3.171, 10.638], [11.673, 8.047, 12.028], [4.584, 8.913, 2.309], [0.367, 10.604, 2.652], [12.629, 10.189, 6.247], [9.573, 11.63, 1.849], [5.689, 9.33, 8.066], [4.101, 0.263, 11.236], [6.641, 5.719, 7.904], [3.007, 6.816, 8.958], [1.778, 3.952, 4.119], [6.434, 11.958, 10.911], [13.369, 2.67, 11.596], [9.795, 2.713, 12.96], [8.852, 14.335, 10.504], [10.459, 3.01, 9.203]], "Si": [[13.724, 5.528, 7.929], [7.838, 13.973, 6.009], [8.337, 12.071, 14.456], [2.238, 1.823, 3.52], [5.274, 7.26, 8.863], [5.347, 7.168, 1.028], [4.279, 12.55, 10.56], [9.846, 0.487, 12.461], [7.132, 5.379, 10.121], [12.929, 9.723, 11.163], [12.818, 7.122, 13.796], [9.089, 3.469, 10.954], [0.237, 3.537, 9.946], [2.445, 7.36, 6.809], [4.477, 1.082, 6.02], [13.093, 10.823, 8.375]]}}, "run_times": ["melt and quench on a learned NEP in LAMMPS, and an anneal on PET-MAD-S 1.6, 6 runs (100 atoms): 1,265 to 1,432 s each on 4 vCPUs (AMD EPYC).", "r²SCAN+rVV10 relaxation in VASP, 6 runs (100 atoms): 273 to 2,857 s each on 16 vCPUs (AMD EPYC, Intel Xeon).", "r²SCAN response to a field in VASP, 3 runs (100 atoms): 1,669 to 1,884 s each on 16 vCPUs (AMD EPYC).", "r²SCAN+rVV10 force constants in VASP, 3 runs (100 atoms): 470 to 901 s each on 16 vCPUs (AMD EPYC, Intel Xeon).", "r²SCAN+rVV10 elastic constants in VASP, 6 runs (100 atoms): 766 to 1,666 s each on 16 vCPUs (AMD EPYC, Intel Xeon).", "HSE06 levels in VASP, 4 runs (100 atoms): 201 to 1,102 s each on 16 vCPUs (AMD EPYC, Intel Xeon).", "r²SCAN optical spectrum in VASP, 4 runs (100 atoms): 432 to 964 s each on 16 vCPUs (AMD EPYC, Intel Xeon).", "r²SCAN response to a field in VASP, with no result: 131 s on 16 vCPUs (AMD EPYC)."]}